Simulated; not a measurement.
{"title": "GaCl(g) → GaCl*, on AlN(0001)-2×2 with Al adatoms", "sort": "adsorption of a growth species", "process": "epitaxy on AlN from the vapour, or its doping, pretreatment or contamination", "equation": "GaCl(g) → GaCl*", "surface": "AlN(0001)-2×2 with Al adatoms: the face that ends in Al, with one adatom over a second-layer atom (the T4 site) and one rest atom in each 2×2 unit. It is clean. In the equation, * marks a group on the surface.", "molecules": ["gallium monochloride"], "series": [{"series": "adsorption of a growth species, as the crystal changes (reaction: GaCl(g) → GaCl*; face: (0001)-2×2 with metal adatoms; cover: none)", "what_changes": "the crystal", "here": "AlN"}, {"series": "adsorption of a growth species, as the reaction changes (crystal: AlN; face: (0001)-2×2 with metal adatoms; cover: none)", "what_changes": "the reaction", "here": "GaCl(g) → GaCl*"}, {"series": "adsorption of a growth species, as the face changes (reaction: GaCl(g) → GaCl*; crystal: AlN; cover: none)", "what_changes": "the face", "here": "(0001)-2×2 with metal adatoms"}], "method": {"slab": "The slab has 8 atomic layers, and was built at the bulk's r²SCAN+rVV10 lattice constants. Its lowest two layers are held, as is the underside's ending of H on three dangling bonds in four and BF₃ on the fourth. The top's reconstruction and cover were chosen, and weren't tested against others. For this record DFT relaxed all but the 45 held atoms of the slab's 120 (Al₅₁B₃N₄₈H₉F₉), in a periodic cell of 10.75 by 10.75 Å at 120° (1.00 nm²) that is 27.5 Å high.", "dft": "Plane-wave PAW DFT in our DFT code, with a cutoff of 570 eV (around which the plane waves fade out), a 2×2 mesh of k-points shifted from Γ by 0.5 and 0.5 of a step, Gaussian smearing of 0.02 eV and a dipole correction. Each gas is one molecule in a box, at the same cutoff. Structures were converged on r²SCAN+rVV10's own forces, to 0.03 eV/Å unless a doubt says otherwise, by our optimiser, in which a learned potential only chooses the next point. Each energy is then a single point with a search for lower electronic states, magnetic ones included. The values in HSE06-D3(BJ), rev-vdW-DF2, RPBE and ωB97M-V are such single points on r²SCAN+rVV10's structures, and not those methods' own minima or saddles. RPBE has no dispersion term, so can put a state that dispersion binds, as it does a large adsorbed molecule, far too high.", "search": "Where a state's sites or forms were searched, that was done with the potential PET-MAD (PET-MAD-S 1.6, learned from r²SCAN without spin), with D3(BJ) added. DFT relaxed the lowest few, and its lowest is given, passing over any that were seen to have split or swapped atoms. A lower form may exist."}, "known_errors": ["This sort of step hasn't been checked against measurements. Where 17 of our saddles' energies from the gas were set against experiments, mostly for small molecules on silicon and metals, r²SCAN+rVV10 was off by 0.38 eV on average (70% of their mean size), and too low in 16. On the same structures the error was 0.30 eV (55%) in rev-vdW-DF2, 0.28 eV (51%) in RPBE.", "On our structures, mostly of non-metals, VASP's single points repeated 133 of r²SCAN+rVV10's barriers to 0.008 eV on average (1% of their mean size), and 159 reaction energies to 0.012 eV (1%). A finer k-mesh moved such values by under 0.01 eV on average (under 1%), and by 0.17 eV at most.", "Energies are electronic ones, extrapolated to no smearing, with no zero-point, thermal or entropy terms and no spin–orbit coupling. They hold for this slab and coverage, and the slab's size wasn't varied for this case."], "doubts": ["Some of these results are doubtful; see the notes after them."], "values": [{"quantity": "adsorption energy", "definition": "The energy with the molecule in the lowest place that was found, less that of the surface and the molecule apart, so it's negative where it binds. No path from the gas was calculated.", "eV": {"r²SCAN+rVV10": -2.48, "HSE06-D3(BJ)": -2.62, "rev-vdW-DF2": -2.09, "RPBE": -1.64, "ωB97M-V": -2.23}, "agreement": "The slab's 4 methods with dispersion agree on the sign, and span 0.53 eV, or 21% of r²SCAN+rVV10's value. RPBE, without dispersion, has the same sign as r²SCAN+rVV10."}], "states": {"about": "All of these are r²SCAN+rVV10's, unless a key names another method. An atom's number is its place in the cell, and a bonded neighbour is any atom within about 1.3 times the sum of the covalent radii, which at a saddle can be a mere contact. Bader's charges are left out where their basins were doubtful, and on a slab with covalent bonds between like atoms, where their signs can mislead. Löwdin's are on another scale, and are too positive by the electrons that their orbitals miss, as their mean shows. A slab's gap and edges are those of the whole thin slab at its k-points, surface states and underside included, so they aren't the material's own. Those points omit Γ, so they can overstate even the slab's gap, and serve only to compare states. Where a molecule has no bound empty level, its LUMO is a state of its box. The dipole is the whole cell's, and is positive where its positive end is on top.", "each": [{"state": "the surface", "formula": "Al₅₁B₃N₄₈H₉F₉", "forms_relaxed_by_dft": 1, "loewdin_charges_e": {"mean of all atoms": 0.03}, "gap_eV": {"r²SCAN+rVV10": 1.52, "HSE06-D3(BJ)": 1.89}, "band_edges_from_the_vacuum_eV": {"r²SCAN+rVV10": {"highest_filled": -4.49, "lowest_empty": -2.97}, "HSE06-D3(BJ)": {"highest_filled": -4.64, "lowest_empty": -2.75}}, "dipole_e_Å": 0.71}, {"state": "GaCl in the gas", "formula": "GaCl", "bonded_neighbours_Å": {"Ga1": "Cl2 2.20", "Cl2": "Ga1 2.20"}, "bader_charges_e": {"Ga1": 0.65, "Cl2": -0.65}, "loewdin_charges_e": {"Ga1": 0.37, "Cl2": -0.3, "mean of all atoms": 0.04}, "homo_lumo_gap_eV": {"r²SCAN+rVV10": 4.64, "HSE06-D3(BJ)": 5.15}}, {"state": "GaCl on the surface", "formula": "Al₅₁GaB₃N₄₈H₉ClF₉", "forms_relaxed_by_dft": 5, "bonded_neighbours_Å": {"Ga121": "Cl122 2.46, Al119 2.49, Al8 2.49, Al6 2.86, Al4 2.87", "Cl122": "Al119 2.29, Ga121 2.46"}, "loewdin_charges_e": {"Ga121": 0.09, "Cl122": -0.18, "mean of all atoms": 0.04}, "gap_eV": {"r²SCAN+rVV10": 1.41, "HSE06-D3(BJ)": 1.76}, "band_edges_from_the_vacuum_eV": {"r²SCAN+rVV10": {"highest_filled": -4.54, "lowest_empty": -3.13}, "HSE06-D3(BJ)": {"highest_filled": -4.69, "lowest_empty": -2.93}}, "dipole_e_Å": 0.63, "positions_Å": "Al4 6.20 1.57 16.15; Al6 3.63 3.05 16.15; Al8 6.29 4.69 16.10; Al119 4.37 1.35 18.17; Ga121 5.60 3.51 18.18; Cl122 4.89 2.29 20.19"}]}, "notes_on_the_results": {"doubts": ["As DFT relaxed the state “GaCl on the surface”, Al6–Ga121 and Al119–Cl122 formed, and Al5–Ga121 and Al120–Ga121 parted."]}, "run_times": ["relaxations with the learned potential PET-MAD and D3(BJ) (122 atoms): 248 s on 8 vCPUs (AMD EPYC).", "r²SCAN+rVV10 relaxation in our DFT code, with the learned potential PET-MAD choosing the steps, 6 runs (120 to 122 atoms): 83 to 366 s each on 16 vCPUs (AMD EPYC, AMD EPYC 9755, Intel Xeon, Intel Xeon 6975P-C).", "r²SCAN+rVV10 single point in our DFT code, with a search for lower electronic states, 6 runs (120 to 122 atoms): 127 to 375 s each on 16 vCPUs (AMD EPYC, AMD EPYC 9755, Intel Xeon, Intel Xeon 6975P-C).", "rev-vdW-DF2 single point in our DFT code, with a search for lower electronic states, 2 runs (120 to 122 atoms): 96 to 127 s each on 16 vCPUs (AMD EPYC 9755, Intel Xeon).", "RPBE single point in our DFT code, with a search for lower electronic states, 2 runs (120 to 122 atoms): 129 to 144 s each on 16 vCPUs (AMD EPYC 9755, Intel Xeon).", "HSE06-D3(BJ) single point in our DFT code, with a search for lower electronic states, 2 runs (120 to 122 atoms): 775 to 1,079 s each on 16 vCPUs (Intel Xeon).", "ωB97M-V single point in our DFT code, with a search for lower electronic states, 2 runs (120 to 122 atoms): 1,648 to 2,429 s each on 16 vCPUs (AMD EPYC).", "r²SCAN+rVV10 relaxation of a molecule in our DFT code, with the learned potential PET-MAD choosing the steps (2 atoms): 22 s on 8 vCPUs (AMD EPYC).", "r²SCAN+rVV10 single point of a molecule in our DFT code, with a search for lower electronic states (2 atoms): 35 s on 8 vCPUs (AMD EPYC).", "rev-vdW-DF2 single point of a molecule in our DFT code, with a search for lower electronic states (2 atoms): 21 s on 8 vCPUs (AMD EPYC).", "RPBE single point of a molecule in our DFT code, with a search for lower electronic states (2 atoms): 11 s on 8 vCPUs (AMD EPYC).", "HSE06-D3(BJ) single point of a molecule in our DFT code, with a search for lower electronic states (2 atoms): 19 s on 8 vCPUs (AMD EPYC).", "ωB97M-V single point of a molecule in our DFT code, with a search for lower electronic states (2 atoms): 43 s on 8 vCPUs (AMD EPYC)."]}